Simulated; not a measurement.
{"formula": "Ge0.238Ti0.762O2", "space_group": "P4_2/mnm", "property": "random alloy", "of": {"alloy": "Ge1-xTixO2", "x": 0.762}, "method": {"name": "r²SCAN on a special quasirandom cell of 126 atoms, at 0 K and without the entropy of mixing; the gap is HSE06's without spin–orbit coupling, self-consistent on one k-point, plus what a dense mesh adds in the end members, and with degenerate band edges averaged", "program": "The DFT code, and icet 4.0 for the arrangement", "known_error": "In our tests on 25 oxides of early transition metals to which it gave 2 to 4 eV, HSE06 missed the measured gap, mostly an edge of absorption, by 0.4 eV on average, and was usually too wide."}, "notes": ["The distances are means over each shared site's 6 nearest atoms.", "The formation energy is relative to ω-Ti (lower in r²SCAN than its usual form), diamond Ge and O₂ molecules.", "The TiO₂ on the hull lies 14 meV per atom below its usual form, which is in space group P4_2/mnm (COD 9001681).", "Our list of phases has no other structure of this formula, so none was compared."], "caution": "Some of these results are doubtful; see the notes after them.", "values": {"band_gap_eV": 3.4, "band_gap_with_spin_orbit_eV": 3.4, "gap_type": null, "bowing_at_this_x_eV": null, "end_members_gaps_in_this_structure_eV": {"GeO2": 3.74, "TiO2": 3.38}, "mixing_energy_meV_per_atom": 14.9, "interaction_parameter_eV_per_shared_site": 0.246, "formation_energy_eV_per_atom": -2.941, "density_g_per_cm3": 4.67, "volume_Å3_per_atom": 10.17, "volume_above_vegards_law_percent": 0.3, "mean_nearest_neighbour_distances_Å": {"Ge–O": 1.9, "Ti–O": 1.96}}, "structure": {"cell": {"a": 4.554, "c": 2.941}, "sites": [[{"Ge": 0.238, "Ti": 0.762}, "2a", 0, 0, 0], ["O", "4f", 0.305, 0.305, 0]], "relaxed_in": "r²SCAN", "starting_structure": "one between the relaxed GeO2 and TiO2, both begun in the structure of GeO2, which is a measured one from the Crystallography Open Database"}, "ground_state": {"method": "r²SCAN", "program": "dft", "energy_above_hull_meV_per_atom": 26}, "notes_on_the_results": {"notes": ["The conduction bottom has only 43% of its weight at Γ, unlike an end member's, so the gap counts as neither direct nor indirect. It may be narrower in a larger cell.", "The bowing has no value, since a band edge is unlike the end members'. Taken as they stand, the gaps would give 0.36 eV.", "By a learned potential, TiO2 would distort in this structure and gain 1 meV per atom. Its energy and volume leave that out, while the alloy's cell was free to distort, so the mixing energy may be too low, and the departure from Vegard's law may be the distortion's.", "Among measured and predicted phases the hull is of TiO2 (I4_1/amd) and GeO2 (P4_2/mnm), and lies 11 meV per atom below the end members in this structure, from which the mixing energy is taken.", "The structure is the supercell's average, in GeO2's symmetry, and the atoms lie up to 0.12 Å from its sites. A learned potential took the relaxation's first steps, and DFT finished it."]}, "run_times": {"this_property": ["r²SCAN single point, 7 runs (6 atoms): from 2 s (576 k-points) to 11 s (175 k-points, spin-polarised) on 4 vCPUs, summing to 41 s.", "r²SCAN relaxation, 4 runs (6 atoms): from 3 s (90 k-points, 2 steps) to 16 s (72 k-points, 7 steps) on 4 vCPUs (AMD EPYC), summing to 30 s.", "r²SCAN relaxation (126 atoms, 2×2×2 k-mesh, 8 steps): 16 min on 16 vCPUs (AMD EPYC).", "r²SCAN single point with band energies, 6 runs (6 atoms): from 1 s (160 k-points, bands at 3 k-points) to 5 s (160 k-points, bands at 118 k-points) on 4 vCPUs, summing to 19 s.", "r²SCAN single point with band energies (126 atoms, 1 k-point, bands at 1 k-point): 55 s on 16 vCPUs (AMD EPYC).", "The learned potential PET-MAD, first guess at the structure, which DFT may not use (6 atoms): 14 s on 4 vCPUs (Intel Xeon).", "The learned potential PET-MAD, relaxations of the shaken end members, with the choice of their supercell (126 atoms): 78 s on 4 vCPUs (Intel Xeon).", "HSE06 single point with band energies, 4 runs (6 atoms, bands at 4 k-points): from 18 s (200 k-points) to 26 s (21 k-points) on 16 vCPUs, summing to 87 s.", "icet and the learned potential PET-MAD, search for a special quasirandom structure, and its relaxation to start DFT from (126 atoms): 70 s on 4 vCPUs (AMD EPYC).", "r²SCAN+SOC single point with band energies, 2 runs (6 atoms, 21 k-points, bands at 4 k-points): 7 to 9 s each on 4 vCPUs (AMD EPYC).", "HSE06 single point with unfolded bands (126 atoms, 1 k-point, bands at 1 k-point): 19 min on 16 vCPUs (AMD EPYC).", "Together these used 10 vCPU-hours.", "Its runs, timed or not, include those on its pure end members."]}}